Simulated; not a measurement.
{"formula": "Ni2GeSi", "space_group": "P2_1/m", "property": "dilute substitutional solute", "of": {"solute": "As"}, "method": {"name": "r²SCAN supercell, relaxed in a fixed cell and corrected for its strain", "program": "dft", "known_error": "In pure non-magnetic metals, plain r²SCAN missed 22 measured heats of solution by 0.13 eV on average and up to 0.5, 32 changes of volume by 0.6 Å³ and up to 3.8, with transition metals' the worst, and 18 bindings with a vacancy by 0.07 eV and up to 0.2, and all three heats at saturation were 0.3 to 0.7 eV too high; no compound was checked."}, "notes": ["One atom of As took the place of one of Si or Ge or Ni in a supercell of 64 atoms that repeats every 10.3 Å, and the atoms were relaxed in the fixed cell. Each of four unlike sites was calculated.", "No site between the atoms was calculated. Each relaxation kept its starting symmetry, so a lower form with less would have been missed. Zero-point motion and the entropy of vibrations are left out.", "An element's sites are numbered in the order in which the structure lists them."], "structure": {"cell": {"a": 5.214, "b": 3.381, "c": 5.72, "beta": 90.08}, "sites": [["Ni", "2e", 0.001, 0.25, 0.2977], ["Ni", "2e", 0.5109, 0.25, 0.1806], ["Ge", "2e", 0.6874, 0.25, 0.588], ["Si", "2e", 0.1834, 0.25, 0.9211]], "relaxed_in": "r²SCAN", "starting_structure": "an ordered model of a disordered alloy, made by putting other elements into a structure from the Materials Project or the Crystallography Open Database and relaxing it with the learned potential PET-OMat"}, "values": {"replaces": "Si", "heat_of_solution_from_its_element_eV": 0.07, "chemical_potential_of_the_replaced_atom_for_that_heat_from_its_element_eV": -0.53, "heat_of_solution_at_saturation_eV": 0.23, "change_of_volume_Å3_per_solute_atom": 3.7}, "ground_state": {"method": "r²SCAN", "program": "dft", "energy_above_hull_meV_per_atom": 33, "magnetic_order": "none"}, "notes_on_the_results": {"notes": ["Its heat of solution on Si is 0.07 eV, counted from black As (space group Cmce, not its usual form). That is for the growth of the host that favours the solute most, with a chemical potential, counted from the element at 0 K, of −0.53 eV for Si, in equilibrium with solid Ni₂Si from the Materials Project and solid NiGe from the Materials Project. It would be 0.15 eV on Ge, 2.49 eV on Ni1 and 2.85 eV on Ni2, in the growth that favours each. So those differences aren't site preferences. In a growth in which the host is poorest in Si, the As prefers the site of Si to that of Ge by 0.07 eV. In a growth in which the host is poorest in Ge, the As prefers the site of Ge to that of Si by 0.14 eV. In a growth in which the host is poorest in Ni, the As prefers the site of Ge to that of Si by 0.14 eV. At saturation the heat on Si is 0.23 eV, with chemical potentials, counted from the elements at 0 K, of −0.16 eV for As and −0.53 eV for Si, in equilibrium with solid Ni₂Si from the Materials Project, solid NiAs₂ from the Materials Project and solid NiGe from the Materials Project. The higher that is, the less dissolves. The host lies 33 meV per atom above its competing phases, which set the chemical potentials. Its own atoms' are on average that much higher, and one element's may be several times that, which would shift the heats.", "Relaxing moves the nearest atoms: 6 Ni by 0.04 Å outwards on average; 2 Si by 0.05 Å outwards on average. By the cell's stress and the host's bulk modulus, each atom of As would swell the crystal by 3.7 Å³, or 29% of a mean atom's volume. No moment was put on the solute."]}, "run_times": {"this_property": ["Choice of a supercell: 3 s on 16 vCPUs (Intel Xeon).", "r²SCAN single point, 11 runs: from 11 s (8 atoms, 1,440 k-points) to 4.7 min (64 atoms, 180 k-points) on 16 vCPUs (AMD EPYC), summing to 24 min.", "r²SCAN relaxation in a fixed cell, 8 runs (64 atoms, 3×3×3 k-mesh): from 59 s (4 steps) to 1.8 min (7 steps) on 16 vCPUs (AMD EPYC), summing to 11 min.", "Together these used 9.4 vCPU-hours.", "Its runs, timed or not, include those on the perfect crystal, but not any shared ones behind its elements' energies and its competing phases."]}}